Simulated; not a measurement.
{"formula": "PbAc2S4", "space_group": "I-42d", "property": "electric field gradients and quadrupole couplings", "method": {"name": "r²SCAN+rVV10", "program": "dft", "known_error": "In our tests on 74 crystals, 83 quadrupole couplings of various elements lay typically 10% from the measured ones, and within 25% four times in five, though small ones can be far off."}, "notes": ["The gradients are for atoms at rest. Vzz is the tensor's principal value of largest size. A coupling is the size of eQVzz/h, for the isotope's tabulated quadrupole moment Q (Stone, IAEA, INDC(NDS)-0833, 2021).", "Spin–orbit coupling is left out, which can move the gradients at and beside Pb. In our tests it moved some heavy elements' by next to nothing, and Bi's in Bi₂Se₃ by over half.", "We haven't compared a gradient at Pb and Ac with measurement, so the known error doesn't cover it.", "The remaining notes are on the crystal's structure and ground state.", "The gap in r²SCAN+rVV10 is typically 20 to 30% too narrow, by our tests.", "With spin–orbit coupling a gap in r²SCAN+rVV10 is usually too narrow, so it needn't be nearer the real one than the gap without."], "structure": {"cell": {"a": 8.988, "c": 8.978}, "sites": [["Pb", "4a", 0, 0, 0], ["Ac", "8d", 0.3642, 0.25, 0.125], ["S", "16e", 0.0745, 0.1754, 0.3037]], "relaxed_in": "r²SCAN+rVV10", "starting_structure": "a calculated one from the Alexandria database"}, "values": {"sites": {"Pb": {"Vzz_1e21_V_per_m2": 12.3, "asymmetry": 0.0}, "Ac": {"Vzz_1e21_V_per_m2": 13.3, "asymmetry": 0.35}, "S": {"Vzz_1e21_V_per_m2": 3.29, "asymmetry": 0.76, "Vzz_axis": "at 83° to its shortest bond (to Ac)", "isotope": "33S", "quadrupole_coupling_size_MHz": 5.51, "highest_NQR_line_MHz": 3.01}}}, "ground_state": {"method": "r²SCAN+rVV10", "program": "dft", "energy_above_hull_meV_per_atom": 0, "magnetic_order": "none"}, "notes_on_the_results": {"notes": ["By Löwdin's projections, S's p orbital along the axis of Vzz holds 1.51 electrons, and the two across it 1.57 each on average. These counts move charge from anions to cations, so they compare only between sites with like neighbours, and to about 0.03 electron. In our tests an imbalance of under 0.2 electron followed the gradient poorly."]}, "run_times": {"this_property": ["r²SCAN+rVV10 single point with electric field gradients (14 atoms, 5×5×5 k-mesh): 64 s on 4 vCPUs (Intel Xeon).", "r²SCAN+rVV10 single point (14 atoms, 5×5×5 k-mesh): 92 s on 4 vCPUs (Intel Xeon).", "Together these used 10 vCPU-minutes."]}}